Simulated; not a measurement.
{"series": "Permittivity and gap: perovskite SrTiO₃ with 1 La for Sr in 8 formula units, made neutral, in the lowest arrangement found, stress-free", "what_changes": "what makes it neutral", "about": "These values are gathered from the members' own records, and the series may have further members that aren't given here. A pair of members is compared in the methods that have both. The methods disagree on it if two put it in opposite orders, each by more than any stated margin, and it's otherwise too close to tell if one is within that margin. Signs are counted likewise. A percentage is null where the mean size is within the margin. Agreement between methods doesn't show that they're right.", "quantities": [{"quantity": "1000 over the mean static permittivity", "methods_and_checks": ["DFT in VASP at 0 K, in small ordered cells, from structures that the learned potential PET-MAD proposed. Each functional has its own relaxations. A ferroelectric cell's permittivity is that of one frozen domain. So a dopant or strain that makes it more polar can lower it here, and yet raise it at room temperature, by bringing the Curie point nearer. No such permittivity has a check against measurements. Of the checks against measurements that bear on such cells, r²SCAN+rVV10 passed 2 and missed 3, as the members' records say. It missed the check of changes with doping and alloying. A doped cell is one arrangement in one shape of cell, either of which can decide the sign of a change. Undoped SrTiO₃ is slightly ferroelectric here in r²SCAN+rVV10 and PBEsol, but not in the LDA, so a change that undoes this can raise its permittivity. The real crystal isn't polar even when cold, because of its ions' quantum motion, which is left out here."], "members": [{"member": "1 Li for Sr", "note": "By formal charges, its ions' shifts give a polarisation in µC/cm² of 22.7 in r²SCAN+rVV10, 23.8 in PBEsol and 21 in the LDA. Its own record lists a doubt.", "r²SCAN+rVV10": 10.7, "PBEsol": 9.9, "LDA": 11.3}, {"member": "1 N for O", "note": "By formal charges, its ions' shifts give a polarisation in µC/cm² of 7.1 in r²SCAN+rVV10, 9.6 in PBEsol and 4.1 in the LDA. Its own record lists a doubt.", "r²SCAN+rVV10": 2.9, "PBEsol": 3.4, "LDA": 3.4}, {"member": "1 Na for Sr", "note": "By formal charges, its ions' shifts give a polarisation in µC/cm² of 6.1 in r²SCAN+rVV10, 9.8 in PBEsol and 0 in the LDA. Its own record lists a doubt.", "r²SCAN+rVV10": 1.4, "PBEsol": 1.8, "LDA": 2.2}], "agreement": {"margin": 0.3, "all methods": {"on_each_member's_sign": {"agree": 3, "disagree": 0}, "on_each_pair's_order": {"agree": 3, "disagree": 0}}, "PBEsol against r²SCAN+rVV10": {"on_each_member's_sign": {"agree": 3, "disagree": 0}, "on_each_pair's_order": {"agree": 3, "disagree": 0}, "mean_difference": 0.0333, "mean_absolute_difference_as_percent_of_the_mean_size": 11.3, "mean_absolute_difference_in_changes_between_members_as_percent_of_their_mean_size": 14.0}, "LDA against r²SCAN+rVV10": {"on_each_member's_sign": {"agree": 3, "disagree": 0}, "on_each_pair's_order": {"agree": 3, "disagree": 0}, "mean_difference": 0.633, "mean_absolute_difference_as_percent_of_the_mean_size": 12.7, "mean_absolute_difference_in_changes_between_members_as_percent_of_their_mean_size": 3.2}}}, {"quantity": "the permittivity between fields of ±1 MV/cm along the most polarisable axis", "methods_and_checks": ["DFT in VASP at 0 K, in small ordered cells, from structures that the learned potential PET-MAD proposed. Each functional has its own relaxations. Of the checks against measurements that bear on such cells, r²SCAN+rVV10 passed none and missed 1, as the members' records say. A doped cell is one arrangement in one shape of cell, either of which can decide the sign of a change."], "members": [{"member": "1 Li for Sr", "note": "Its own record lists a doubt.", "r²SCAN+rVV10": 124.0, "PBEsol": 137.0, "LDA": 114.0}, {"member": "1 N for O", "note": "The field switches it in r²SCAN+rVV10 and PBEsol. Its own record lists a doubt.", "r²SCAN+rVV10": 253.0, "PBEsol": 256.0, "LDA": 189.0}, {"member": "1 Na for Sr", "note": "Its own record lists a doubt.", "r²SCAN+rVV10": 218.0, "PBEsol": 255.0, "LDA": 170.0}], "agreement": {"margin": 5.7, "all methods": {"on_each_member's_sign": {"agree": 3, "disagree": 0}, "on_each_pair's_order": {"agree": 2, "disagree": 0, "too_close_to_tell": 1}}, "PBEsol against r²SCAN+rVV10": {"on_each_member's_sign": {"agree": 3, "disagree": 0}, "on_each_pair's_order": {"agree": 2, "disagree": 0, "too_close_to_tell": 1}, "mean_difference": 17.7, "mean_absolute_difference_as_percent_of_the_mean_size": 8.9, "mean_absolute_difference_in_changes_between_members_as_percent_of_their_mean_size": 26.4}, "LDA against r²SCAN+rVV10": {"on_each_member's_sign": {"agree": 3, "disagree": 0}, "on_each_pair's_order": {"agree": 3, "disagree": 0}, "mean_difference": -40.7, "mean_absolute_difference_as_percent_of_the_mean_size": 20.5, "mean_absolute_difference_in_changes_between_members_as_percent_of_their_mean_size": 41.9}}}, {"quantity": "the gap, in eV", "methods_and_checks": ["DFT in VASP at 0 K, in small ordered cells, from structures that the learned potential PET-MAD proposed. Each functional has its own relaxations, but for the hybrids and any G₀W₀, which are on the r²SCAN+rVV10 structures. Of the checks against measurements that bear on such cells, HSE06 passed 1 and missed none, as the members' records say. A doped cell is one arrangement in one shape of cell, either of which can decide the sign of a change."], "members": [{"member": "1 Li for Sr", "note": "Its own record lists a doubt.", "r²SCAN+rVV10": 2.58, "PBEsol": 2.2, "LDA": 2.17, "HSE06": 3.73, "dielectric-dependent hybrid": 3.71}, {"member": "1 N for O", "note": "Its own record lists a doubt.", "r²SCAN+rVV10": 1.84, "PBEsol": 1.58, "LDA": 1.46, "HSE06": 2.81, "dielectric-dependent hybrid": 2.75}, {"member": "1 Na for Sr", "note": "Its own record lists a doubt.", "r²SCAN+rVV10": 2.45, "PBEsol": 2.09, "LDA": 2.07, "HSE06": 3.57, "dielectric-dependent hybrid": 3.48}], "agreement": {"margin": 0.02, "all methods": {"on_each_member's_sign": {"agree": 3, "disagree": 0}, "on_each_pair's_order": {"agree": 3, "disagree": 0}}, "PBEsol against r²SCAN+rVV10": {"on_each_member's_sign": {"agree": 3, "disagree": 0}, "on_each_pair's_order": {"agree": 3, "disagree": 0}, "mean_difference": -0.333, "mean_absolute_difference_as_percent_of_the_mean_size": 14.6, "mean_absolute_difference_in_changes_between_members_as_percent_of_their_mean_size": 16.2}, "LDA against r²SCAN+rVV10": {"on_each_member's_sign": {"agree": 3, "disagree": 0}, "on_each_pair's_order": {"agree": 3, "disagree": 0}, "mean_difference": -0.39, "mean_absolute_difference_as_percent_of_the_mean_size": 17.0, "mean_absolute_difference_in_changes_between_members_as_percent_of_their_mean_size": 4.1}, "HSE06 against r²SCAN+rVV10": {"on_each_member's_sign": {"agree": 3, "disagree": 0}, "on_each_pair's_order": {"agree": 3, "disagree": 0}, "mean_difference": 1.08, "mean_absolute_difference_as_percent_of_the_mean_size": 47.2, "mean_absolute_difference_in_changes_between_members_as_percent_of_their_mean_size": 24.3}, "dielectric-dependent hybrid against r²SCAN+rVV10": {"on_each_member's_sign": {"agree": 3, "disagree": 0}, "on_each_pair's_order": {"agree": 3, "disagree": 0}, "mean_difference": 1.02, "mean_absolute_difference_as_percent_of_the_mean_size": 44.7, "mean_absolute_difference_in_changes_between_members_as_percent_of_their_mean_size": 29.7}}}]}